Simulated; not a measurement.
{"formula": "Sr2LaMoO6", "space_group": "P2_1/c", "property": "phonon spectrum", "method": {"name": "harmonic phonons by finite displacements in r²SCAN+U", "program": "The DFT code for the forces and phonopy 4.13 for the interpolation, with our own scripts for the force constants and sums", "known_error": "In our tests of r²SCAN on magnetic insulators, mostly with a U, the highest optical frequency at Γ, without any longitudinal shift, was typically 1% from the measured one and at worst 35% (17 crystals), and the entropy, which lacks the spins' part, up to 22% too low (4)."}, "notes": ["The force constants are from frozen waves at 8 distinct wavevectors, on a superlattice that is at least 11 Å across.", "Its magnetic state has less symmetry than its space group, as has any distortion that comes with it, which can split modes, and where it makes two kinds of one named point, the softer is listed.", "The LO–TO splitting is from Born charges and ε∞ found by perturbation theory with PBEsol+U, on the crystal as relaxed in PBEsol+U, with a U of 4.38 eV on Mo, so the longitudinal modes and the highest frequency are less sure than the rest.", "The sums over the modes are given whether or not the crystal survives to each temperature, and leave out anharmonicity, thermal expansion and the spins' part.", "An instability between the calculated wavevectors could be missed, as could a weak one to a uniform strain.", "The Debye temperature is that of a Debye spectrum with the same mean frequency, and can lie far from the usual one, which rests on the sound waves.", "The dispersion's lines are in the reciprocal axes of the conventional cell, and run from Γ up to the wave that doubles the primitive cell. A point with * is interpolated, which is least sure for the lowest branches, and can make a real mode imaginary. At ζ = 0 the longitudinal modes have their shift for that direction. The moments make some equivalent directions unlike. Each line is only one of those, and its indices don't say which.", "Wavevectors q are in the reciprocal axes of the conventional cell.", "The remaining notes are on the crystal's structure and ground state.", "The gap in r²SCAN+U may be too narrow, but a U on Mo or W can also open a gap in a crystal that is really a metal.", "r²SCAN+U can choose the wrong magnetic order, or give one to a crystal that really has none.", "A U can give moments to a compound with one d electron that really has none, as it does the metal SrVO₃, and VO₂, whose ions really pair."], "structure": {"cell": {"a": 5.903, "b": 6.074, "c": 10.156, "beta": 125.03}, "sites": [["Sr", "4e", 0.2688, 0.0461, 0.749], ["La", "2a", 0, 0, 0], ["Mo", "2d", 0.5, 0, 0.5], ["O", "4e", 0.1809, 0.0362, 0.2827], ["O", "4e", 0.281, 0.6928, 0.0503], ["O", "4e", 0.3756, 0.2311, 0.0623]], "relaxed_in": "r²SCAN+U (U = 2.7 eV on Mo)", "starting_structure": "a calculated one from the Alexandria database"}, "values": {"has_imaginary_modes": false, "highest_frequency_cm-1": 743, "optical_frequencies_at_gamma_cm-1": [70, 79, 85, 99, 100, 105, 112, 112, 122, 123, 124, 129, 138, 146, 149, 153, 156, 167, 175, 184, 186, 187, 191, 202, 207, 214, 238, 240, 247, 274, 275, 286, 305, 322, 325, 326, 341, 344, 356, 358, 362, 371, 384, 402, 413, 427, 439, 457, 458, 478, 488, 513, 518, 524, 645, 731, 743], "frequencies_at_zone_boundary_cm-1": {"q = (1/2, 0, 0)": [16, 56, 62, 74, 77, 88, 90, 91, 102, 103, 103, 116, 143, 145, 146, 151, 151, 153, 162, 170, 171, 183, 188, 192, 193, 194, 197, 197, 215, 222, 241, 255, 268, 278, 291, 310, 318, 329, 335, 337, 353, 356, 358, 366, 398, 408, 415, 425, 459, 464, 468, 479, 490, 499, 501, 501, 676, 687, 724, 734], "q = (0, 1/2, 1/2)": [36, 36, 75, 75, 81, 81, 95, 95, 99, 99, 120, 120, 146, 146, 151, 151, 161, 161, 169, 169, 179, 180, 182, 182, 191, 191, 201, 201, 233, 233, 239, 239, 265, 265, 305, 305, 328, 328, 341, 341, 353, 353, 362, 362, 395, 396, 408, 408, 461, 461, 478, 480, 490, 490, 501, 501, 688, 688, 727, 728], "q = (0, 0, 1/2)": [48, 48, 54, 54, 83, 83, 108, 108, 114, 114, 118, 118, 128, 128, 134, 134, 145, 145, 159, 159, 173, 173, 184, 184, 193, 193, 209, 209, 236, 236, 252, 253, 262, 262, 300, 301, 321, 321, 339, 340, 361, 361, 362, 363, 397, 397, 402, 402, 436, 436, 460, 461, 494, 495, 517, 518, 686, 686, 734, 734], "q = (1/2, 1/2, 1/2)": [50, 50, 61, 61, 94, 94, 96, 97, 100, 100, 109, 109, 116, 116, 134, 134, 149, 149, 162, 162, 181, 181, 183, 183, 188, 188, 203, 203, 219, 219, 246, 246, 251, 251, 294, 294, 309, 310, 352, 352, 356, 357, 371, 371, 402, 402, 409, 409, 445, 445, 454, 454, 497, 499, 505, 505, 639, 639, 735, 736], "q = (1/2, 1/2, 0)": [59, 59, 75, 75, 81, 81, 96, 96, 97, 97, 108, 108, 121, 121, 131, 131, 152, 152, 174, 174, 177, 177, 182, 182, 195, 195, 207, 207, 227, 227, 240, 240, 266, 267, 293, 293, 312, 312, 343, 343, 356, 357, 368, 368, 399, 399, 422, 422, 441, 441, 453, 453, 493, 494, 510, 510, 661, 661, 728, 728], "q = (0, 1/2, 0)": [59, 59, 74, 74, 80, 80, 93, 93, 101, 101, 115, 115, 126, 126, 154, 154, 156, 156, 166, 166, 171, 171, 186, 186, 192, 192, 209, 209, 235, 235, 240, 240, 268, 268, 297, 297, 318, 319, 345, 345, 351, 351, 369, 369, 397, 397, 410, 410, 460, 460, 477, 477, 496, 497, 504, 504, 661, 661, 734, 734], "q = (1/2, 0, 1/2)": [60, 60, 66, 66, 71, 71, 92, 92, 107, 107, 112, 112, 130, 131, 139, 139, 163, 163, 165, 165, 173, 173, 177, 177, 193, 193, 198, 198, 233, 234, 247, 248, 260, 261, 301, 301, 325, 325, 336, 336, 346, 346, 367, 367, 405, 405, 423, 423, 460, 460, 475, 477, 496, 496, 502, 503, 657, 657, 735, 735]}, "dispersion_cm-1": {"(ζ, 0, 0)": {"ζ = 0": [0, 0, 0, 70, 81, 85, 99, 100, 110, 112, 112, 122, 124, 126, 129, 146, 149, 149, 153, 167, 168, 184, 186, 186, 187, 191, 207, 214, 227, 238, 240, 247, 274, 275, 286, 306, 322, 325, 338, 341, 352, 356, 363, 371, 384, 393, 403, 413, 427, 439, 458, 467, 488, 513, 518, 524, 645, 673, 731, 743], "ζ = 1/4*": [44, 47, 55, 67, 76, 86, 90, 104, 106, 112, 117, 119, 125, 129, 135, 141, 147, 151, 166, 167, 169, 172, 182, 183, 190, 194, 209, 220, 225, 231, 233, 255, 265, 278, 298, 304, 319, 320, 334, 338, 355, 358, 359, 363, 397, 402, 404, 419, 443, 447, 471, 472, 491, 501, 511, 514, 659, 681, 730, 740], "ζ = 1/2": [16, 56, 62, 74, 77, 88, 90, 91, 102, 103, 103, 116, 143, 145, 146, 151, 151, 153, 162, 170, 171, 183, 188, 192, 193, 194, 197, 197, 215, 222, 241, 255, 268, 278, 291, 310, 318, 329, 335, 337, 353, 356, 358, 366, 398, 408, 415, 425, 459, 464, 468, 479, 490, 499, 501, 501, 676, 687, 724, 734]}, "(0, ζ, 0)": {"ζ = 0": [0, 0, 0, 70, 79, 86, 100, 100, 105, 112, 112, 122, 123, 124, 129, 138, 146, 150, 156, 167, 173, 175, 186, 187, 191, 198, 202, 212, 229, 238, 240, 247, 274, 275, 295, 305, 325, 326, 341, 344, 350, 358, 363, 371, 373, 384, 406, 413, 427, 456, 457, 478, 488, 513, 518, 524, 641, 645, 731, 743], "ζ = 1/4*": [37, 44, 74, 74, 76, 82, 92, 101, 102, 112, 114, 121, 121, 123, 132, 141, 141, 150, 165, 172, 173, 180, 184, 186, 187, 199, 202, 216, 226, 236, 246, 247, 260, 281, 298, 300, 319, 324, 338, 346, 350, 357, 360, 379, 381, 388, 406, 417, 440, 458, 463, 484, 484, 509, 510, 519, 650, 652, 731, 742], "ζ = 1/2": [59, 59, 74, 74, 80, 80, 93, 93, 101, 101, 115, 115, 126, 126, 154, 154, 156, 156, 166, 166, 171, 171, 186, 186, 192, 192, 209, 209, 235, 235, 240, 240, 268, 268, 297, 297, 318, 319, 345, 345, 351, 351, 369, 369, 397, 397, 410, 410, 460, 460, 477, 477, 496, 497, 504, 504, 661, 661, 734, 734]}, "(0, 0, ζ)": {"ζ = 0": [0, 0, 0, 70, 83, 85, 99, 100, 111, 112, 112, 122, 124, 127, 129, 146, 147, 149, 153, 167, 168, 184, 186, 187, 191, 202, 207, 211, 214, 238, 247, 261, 274, 275, 286, 310, 322, 325, 339, 341, 354, 356, 363, 371, 383, 384, 403, 413, 431, 439, 457, 458, 488, 513, 518, 524, 645, 682, 731, 743], "ζ = 1/4*": [26, 30, 60, 64, 74, 81, 100, 109, 110, 111, 115, 126, 126, 127, 134, 139, 144, 150, 160, 162, 163, 180, 184, 188, 189, 200, 208, 210, 224, 240, 250, 253, 264, 273, 291, 308, 321, 322, 340, 340, 356, 358, 364, 368, 386, 393, 403, 409, 432, 439, 458, 459, 489, 508, 518, 520, 662, 687, 732, 740], "ζ = 1/2": [48, 48, 54, 54, 83, 83, 108, 108, 114, 114, 118, 118, 128, 128, 134, 134, 145, 145, 159, 159, 173, 173, 184, 184, 193, 193, 209, 209, 236, 236, 252, 253, 262, 262, 300, 301, 321, 321, 339, 340, 361, 361, 362, 363, 397, 397, 402, 402, 436, 436, 460, 461, 494, 495, 517, 518, 686, 686, 734, 734]}}, "density_of_states": {"bin_width_cm-1": 40, "percent_of_modes": [1, 7, 12, 10, 13, 7, 6, 5, 8, 5, 5, 6, 7, 0, 0, 0, 3, 0, 3]}, "mean_frequency_cm-1": 280, "mean_frequency_by_element_cm-1": {"Sr": 128, "La": 140, "Mo": 245, "O": 360}, "debye_temperature_of_the_mean_frequency_K": 537, "widest_gap_cm-1": 108, "branch_groups": [{"branches": 56, "range_cm-1": [0, 524], "kinetic_energy_percent": {"O": 57, "Sr": 21, "La": 11, "Mo": 10}}, {"branches": 2, "range_cm-1": [632, 695], "kinetic_energy_percent": {"O": 92}}, {"branches": 2, "range_cm-1": [724, 743], "kinetic_energy_percent": {"O": 99}}], "zero_point_energy_meV_per_atom": 52.1, "vibrational_free_energy_meV_per_atom": {"50 K": 52, "100 K": 49, "200 K": 36, "298 K": 15, "600 K": -91, "1000 K": -287}, "vibrational_entropy_J_per_K_mol_atoms": {"50 K": 2.3, "100 K": 7.4, "200 K": 17.3, "298 K": 25.0, "600 K": 40.8, "1000 K": 53.1}, "isochoric_heat_capacity_J_per_K_mol_atoms": {"50 K": 4.6, "100 K": 10.7, "200 K": 17.7, "298 K": 20.9, "600 K": 23.7, "1000 K": 24.5}, "isochoric_specific_heat_at_298_K_J_per_g_K": 0.412, "mean_on_site_force_constant_N_per_m": {"Sr": 105, "La": 210, "Mo": 440, "O": 148}, "rms_displacement_along_one_axis_at_298_K_Å": {"Sr": 0.096, "La": 0.08, "Mo": 0.063, "O": 0.104}, "rms_displacement_along_one_axis_at_0_K_Å": {"Sr": 0.043, "La": 0.034, "Mo": 0.032, "O": 0.063}, "rms_displacement_by_axis_at_298_K_Å": {"Sr": {"a": 0.093, "b": 0.09, "c": 0.102}, "La": {"a": 0.082, "b": 0.075, "c": 0.088}, "Mo": {"a": 0.063, "b": 0.06, "c": 0.066}, "O": {"a": 0.099, "b": 0.101, "c": 0.106}}}, "ground_state": {"method": "r²SCAN+U", "program": "dft", "energy_above_hull_meV_per_atom": 47, "magnetic_order": "antiferromagnetic"}, "notes_on_the_results": {"notes": ["The optical frequencies at Γ are without the shift of the longitudinal modes, which takes none above the highest.", "The zone's boundary is listed only where a wave doubles the cell. The softest mode there has 38% of its kinetic energy on La, 37% on Sr and 25% on O.", "The forces are those of its calculated antiferromagnetic order at 0 K."]}, "run_times": {"this_property": ["r²SCAN+U single point, 289 runs (spin-polarised): from 54 s (40 atoms, 48 k-points) to 6.7 min (80 atoms, 24 k-points) on 16 vCPUs, summing to 14 h.", "PBEsol+U single point, 3 runs (40 atoms, spin-polarised): from 20 s (16 k-points) to 79 s (90 k-points) on 16 vCPUs (Intel Xeon), summing to 2.1 min.", "PBEsol+U search for the lowest filling of the orbitals (40 atoms, 4 k-points, spin-polarised, light settings): 6.2 min on 4 vCPUs (Intel Xeon).", "PBEsol+U relaxation (40 atoms, 16 k-points, spin-polarised, 8 steps): 78 s on 16 vCPUs (Intel Xeon).", "PBEsol+U single point with band energies, 2 runs (40 atoms, 90 k-points, spin-polarised): 1.8 min (bands at 36 k-points) and 2.7 min (bands at 79 k-points) on 16 vCPUs (Intel Xeon).", "PBEsol+U DFPT permittivity and Born charges with their ground state (40 atoms, 36 k-points, further k-points of its own for the field's response, spin-polarised): 6.2 min on 16 vCPUs (Intel Xeon).", "phonopy, phonon spectrum and thermal properties from given force constants (20 atoms): 9 s on 4 vCPUs (AMD EPYC).", "phonopy, phonon density of states from given force constants (20 atoms): 5 s on 4 vCPUs (AMD EPYC).", "phonopy, phonon dispersion from given force constants (20 atoms): 1 s on 4 vCPUs (AMD EPYC).", "Together these used 231 vCPU-hours."]}}